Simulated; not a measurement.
{"material": "amorphous SiO₂/largely crystalline HfO₂ with an oxide layer of 75% P and 25% Y", "family": "dipole layers between amorphous silica and largely crystalline hafnia", "design": {"dopant": "P", "codopant": "Y", "share": 25}, "added_cations_1e14_per_cm2": {"P": 5.44, "Y": 1.81}, "method": "Learned potentials made this structure. NEP89 quenched the two films, and PET-MAD relaxed them, and then, with every mass set to 25 u, melted the middle of the stack at 5000 K, held it at 3200 K for 4.5 ps, cooled it to 1400 K in 9 ps and then to 100 K, and relaxed it. r²SCAN at 500 eV (PAW, Γ point, dipole correction) then relaxed it for up to 12 steps, towards 0.12 eV/Å. Atoms tagged 0 stayed where the potentials put them, and those tagged 2 moved as one body. The undoped stacks' and crystalline oxides' values were calculated beforehand in the DFT code, with the same PAW files. A threshold shift is the vacuum step of a blank, which is the same stack with a layer of HfO₂, less this stack's. Each film's order is measured by the strongest Bragg peak of its outermost 12 cations, which is 1 in a perfect crystal. With only that many atoms, even a glass has a sizeable peak by chance. They are mostly atoms that are held during the melt, so either film can be less ordered nearer the layer. A cell counts only if a chain of bonds to oxygen joins the silica to the hafnia. By our own rule, a bond is within 1.25 times the sum of two covalent radii, or 3.1 Å for Ag, Cd, Hg, Tl, Pb, Bi and Po. This test wasn't applied to the blank's cells, or to those of the check against measurements. In trials with P alone, no chain of bonds joined the silica to the hafnia in 3 of 16 cells. The shift of such a cell is that of two separate faces with the oxide between them, and not of a bonded gate stack.", "check_against_measurements": "This method missed its check: for six elements, differences between mean shifts were 0.32 V off, where 0.25 was allowed and predicting no change gives 0.44. That supports a large change's direction, and not its size. The other quantities are unchecked. No measured shift was compared for P. Measured with Y alone, in other stacks: −0.14 V for 0.1 nm of its oxide, and −0.22 V for 0.7 nm (Zheng et al., IEEE Transactions on Electron Devices, 2022).", "limits": "There is no silicon channel, gate metal or fixed charge, and the layer was put at the interface by hand. The potentials have no explicit long-range electrostatics. PET-MAD's energies favour large dipoles more than r²SCAN's do, so it probably exaggerates differences between layers. The slab's free faces can set its gap. The melt's height is fixed by an assumed volume for each oxide, which the added thickness mostly repeats.", "zero_of_the_shifts": "The blank only adds HfO₂ to HfO₂, which should shift nothing, yet its vacuum step lies 0.26 ± 0.05 V from that of the stack with no layer, for an unknown cause. So the zero of these shifts is unsure by about that much, and those from the blank were mostly more negative than the measured ones.", "threshold_shift_of_all_cells_V": {"mean": -0.42, "standard_error": 0.111, "cells": 114, "mean_from_the_stack_with_no_layer": -0.139}, "r2SCAN": {"vacuum_step_hafnia_less_silica_eV": -0.748, "slab_gap_eV": 3.69, "highest_filled_state_shares": {"O": 0.94, "Si": 0.0, "Hf": 0.0, "P": 0.05, "Y": 0.0}, "lowest_empty_state_shares": {"O": 0.39, "Si": 0.0, "Hf": 0.61, "P": 0.0, "Y": 0.0}, "threshold_shift_V": -0.86, "largest_force_left_eV_per_angstrom": 0.074, "dopants": {"P": {"effective_coordination_number": 3.92, "oxygen_bond_angstrom": 1.536, "share_of_its_oxygens_on_Si": 0.04, "share_of_its_oxygens_on_Hf": 0.74}, "Y": {"effective_coordination_number": 4.59, "oxygen_bond_angstrom": 2.228, "share_of_its_oxygens_on_Si": 0.1, "share_of_its_oxygens_on_Hf": 0.6}}, "strongest_Bragg_peak_of_the_outermost": {"Hf": 1.0, "Si": 0.58}, "fewest_bonds_to_cut_to_part_the_films": 4, "Si_O_Si_bridges": 47, "oxygens_on_one_Si": 2, "O_O_bonds": 0}, "structure_from_the_learned_potentials": {"cell_angstrom": [10.5, 10.5, 30.0], "elements": "O O O Si O Si O Si O O O Si Si O Si O Si O O Si O O O Si Si O O O Si Si O Si O Si O Si O Si O Si O O Si O Si O O O O Si O O O O O O O O O O Si O Si O Si O O O O O Si O Hf Hf O Hf O O O O O O Hf O Hf Hf O Hf O Hf O O O O O Hf Hf Hf O O Hf O Hf O O O O Hf Hf O O O Hf O O O Hf O O Hf O O O Hf O O O O O O Hf O Hf O O O Hf O O Hf O O Hf O P Y O O P P P O Y O O O O P O O O O O O O O O O P O", "tags": "11101001101000111110100100000011100101010110010010110101001111001000111022211212212212111122111211121212112121212212112221222121211121221212122111111111111111111111111111", "positions_angstrom": [[2.476, 5.653, 9.816], [3.07, 1.438, 11.847], [4.513, 0.813, 9.829], [3.048, 6.274, 8.463], [5.511, 5.558, 9.771], [3.704, 4.766, 5.998], [3.866, 1.414, 7.508], [4.812, 8.179, 11.701], [9.434, 0.232, 12.009], [5.513, 8.206, 5.383], [6.666, 4.756, 12.013], [8.765, 9.824, 6.316], [5.03, 0.634, 8.325], [2.208, 0.648, 5.559], [2.776, 10.311, 11.507], [5.531, 7.675, 13.069], [5.586, 7.05, 9.078], [10.094, 7.934, 12.02], [8.547, 1.566, 9.848], [8.962, 6.721, 6.507], [3.935, 4.95, 11.939], [8.94, 5.704, 7.786], [10.147, 10.12, 5.471], [2.758, 5.937, 11.366], [7.987, 1.631, 8.302], [7.657, 6.452, 5.536], [0.04, 3.918, 8.944], [5.44, 9.821, 7.433], [5.764, 9.775, 5.826], [8.961, 4.293, 8.583], [4.21, 9.668, 11.842], [0.018, 6.506, 12.752], [0.668, 1.4, 8.79], [3.611, 1.467, 5.908], [2.461, 5.691, 5.395], [5.33, 4.628, 11.111], [8.666, 0.412, 7.505], [9.268, 1.698, 11.299], [1.766, 6.825, 7.641], [1.005, 10.339, 9.066], [6.324, 6.992, 7.58], [8.273, 4.494, 10.033], [3.786, 2.113, 10.506], [6.371, 1.542, 8.375], [6.106, 6.777, 5.975], [8.788, 3.462, 16.515], [8.414, 3.063, 7.653], [5.112, 5.533, 5.572], [2.371, 10.184, 9.917], [1.471, 6.856, 6.032], [5.854, 8.015, 10.399], [10.42, 9.552, 9.977], [4.819, 0.511, 5.231], [1.344, 5.655, 12.094], [8.879, 8.308, 6.912], [5.046, 3.093, 10.696], [3.632, 4.993, 7.618], [3.628, 3.132, 5.585], [3.405, 7.392, 11.44], [0.29, 2.383, 11.142], [10.443, 9.465, 11.617], [9.268, 5.473, 12.378], [1.202, 9.896, 5.978], [1.726, 8.403, 5.498], [8.233, 4.435, 11.678], [1.096, 9.805, 7.582], [4.09, 7.516, 8.661], [7.354, 10.024, 5.499], [8.506, 2.871, 12.136], [2.529, 2.903, 9.808], [0.91, 2.739, 9.644], [10.402, 6.494, 5.765], [4.1, 9.4, 24.335], [9.357, 9.395, 24.347], [5.247, 0.647, 24.769], [2.902, 9.482, 20.632], [9.444, 4.094, 20.942], [0.321, 2.395, 22.95], [4.812, 3.452, 17.437], [5.573, 5.899, 22.95], [5.243, 4.15, 24.764], [1.907, 7.771, 21.161], [4.096, 5.897, 24.334], [8.103, 2.395, 22.764], [2.947, 3.824, 17.043], [1.438, 0.647, 23.232], [1.645, 4.07, 21.099], [10.121, 7.034, 18.141], [3.989, 7.298, 19.604], [7.943, 5.782, 20.514], [0.324, 9.397, 22.952], [8.098, 5.899, 22.763], [1.841, 0.683, 20.991], [6.875, 4.105, 21.023], [7.337, 2.503, 18.896], [1.433, 7.646, 23.228], [5.724, 3.831, 19.125], [2.971, 2.471, 20.634], [2.161, 2.989, 18.857], [2.807, 0.652, 24.708], [8.678, 1.746, 17.521], [0.0, 7.642, 24.762], [2.786, 6.012, 20.496], [5.243, 7.648, 24.766], [3.616, 8.586, 17.157], [9.302, 0.576, 21.05], [8.061, 0.648, 24.726], [4.961, 7.074, 17.801], [4.098, 2.397, 24.337], [4.852, 9.818, 19.683], [2.846, 5.894, 22.745], [1.954, 10.133, 16.234], [1.434, 4.145, 23.23], [2.852, 9.408, 22.747], [4.102, 4.307, 20.307], [5.578, 9.4, 22.955], [8.474, 2.337, 20.668], [7.215, 7.631, 21.092], [2.803, 4.148, 24.703], [9.355, 2.393, 24.347], [0.318, 5.894, 22.947], [9.656, 7.892, 19.906], [8.058, 7.648, 24.72], [6.688, 4.148, 23.246], [10.5, 4.144, 24.765], [6.683, 0.66, 20.991], [2.85, 2.395, 22.746], [6.335, 5.756, 18.888], [2.804, 7.649, 24.698], [7.74, 0.11, 16.64], [8.532, 9.292, 20.697], [9.842, 2.3, 19.069], [9.352, 5.893, 24.346], [9.164, 5.444, 18.918], [8.057, 4.146, 24.72], [8.107, 9.405, 22.764], [0.341, 4.076, 19.416], [0.004, 0.644, 24.767], [1.231, 5.947, 19.201], [6.692, 0.648, 23.249], [1.964, 9.645, 18.759], [5.577, 2.397, 22.956], [6.688, 7.648, 23.247], [5.537, 9.478, 14.861], [9.996, 4.391, 16.172], [2.427, 6.654, 15.356], [7.953, 10.033, 18.911], [0.86, 1.029, 14.374], [2.215, 9.073, 17.382], [7.71, 9.343, 17.519], [1.189, 0.968, 15.847], [8.909, 8.421, 17.252], [1.666, 3.086, 13.844], [3.41, 5.774, 17.355], [0.638, 4.098, 17.206], [2.728, 4.456, 15.067], [1.246, 7.91, 17.065], [5.248, 0.588, 20.415], [6.446, 8.512, 17.593], [1.427, 9.797, 12.23], [4.855, 1.87, 19.631], [5.077, 7.016, 15.583], [4.221, 0.654, 21.547], [10.489, 1.062, 16.762], [2.244, 2.087, 15.998], [10.458, 3.968, 14.779], [9.68, 5.861, 16.369], [0.565, 6.768, 14.205], [4.924, 8.191, 14.529], [3.398, 8.162, 14.219]]}, "structure_after_r2SCAN": {"cell_angstrom": [10.5, 10.5, 30.0], "elements": "O O O Si O Si O Si O O O Si Si O Si O Si O O Si O O O Si Si O O O Si Si O Si O Si O Si O Si O Si O O Si O Si O O O O Si O O O O O O O O O O Si O Si O Si O O O O O Si O Hf Hf O Hf O O O O O O Hf O Hf Hf O Hf O Hf O O O O O Hf Hf Hf O O Hf O Hf O O O O Hf Hf O O O Hf O O O Hf O O Hf O O O Hf O O O O O O Hf O Hf O O O Hf O O Hf O O Hf O P Y O O P P P O Y O O O O P O O O O O O O O O O P O", "tags": "11101001101000111110100100000011100101010110010010110101001111001000111022211212212212111122111211121212112121212212112221222121211121221212122111111111111111111111111111", "positions_angstrom": [[2.443, 5.657, 9.81], [2.995, 1.443, 11.8], [4.504, 0.85, 9.823], [3.048, 6.274, 8.463], [5.482, 5.569, 9.766], [3.704, 4.766, 5.998], [3.866, 1.414, 7.508], [4.756, 8.216, 11.657], [9.365, 0.27, 11.965], [5.513, 8.206, 5.383], [6.616, 4.804, 12.011], [8.765, 9.824, 6.316], [5.03, 0.634, 8.325], [2.208, 0.648, 5.559], [2.743, 10.324, 11.493], [5.347, 7.629, 13.056], [5.583, 7.056, 9.078], [9.986, 8.009, 11.938], [8.546, 1.597, 9.833], [8.962, 6.721, 6.507], [3.896, 5.091, 11.943], [8.94, 5.704, 7.786], [10.147, 10.12, 5.471], [2.704, 6.039, 11.346], [7.987, 1.631, 8.302], [7.657, 6.452, 5.536], [0.04, 3.918, 8.944], [5.44, 9.821, 7.433], [5.764, 9.775, 5.826], [8.961, 4.293, 8.583], [4.195, 9.716, 11.844], [-0.124, 6.595, 12.673], [0.685, 1.409, 8.818], [3.611, 1.467, 5.908], [2.461, 5.691, 5.395], [5.266, 4.684, 11.132], [8.666, 0.412, 7.505], [9.221, 1.739, 11.291], [1.766, 6.825, 7.641], [1.015, 10.345, 9.061], [6.324, 6.992, 7.58], [8.203, 4.479, 9.991], [3.759, 2.132, 10.513], [6.371, 1.542, 8.375], [6.106, 6.777, 5.975], [8.156, 3.522, 16.262], [8.414, 3.063, 7.653], [5.112, 5.533, 5.572], [2.38, 10.142, 9.898], [1.471, 6.856, 6.032], [5.844, 8.036, 10.394], [10.392, 9.598, 9.943], [4.819, 0.511, 5.231], [1.291, 5.828, 12.104], [8.879, 8.308, 6.912], [4.983, 3.14, 10.762], [3.632, 4.993, 7.618], [3.628, 3.132, 5.585], [3.337, 7.501, 11.287], [0.254, 2.443, 11.162], [10.381, 9.528, 11.578], [9.218, 5.516, 12.218], [1.202, 9.896, 5.978], [1.726, 8.403, 5.498], [8.157, 4.458, 11.627], [1.096, 9.805, 7.582], [4.09, 7.516, 8.661], [7.354, 10.024, 5.499], [8.454, 2.912, 12.114], [2.518, 2.942, 9.805], [0.908, 2.756, 9.657], [10.402, 6.494, 5.765], [3.378, 9.53, 24.062], [8.635, 9.525, 24.074], [4.525, 0.776, 24.496], [2.221, 9.569, 20.368], [8.762, 4.24, 20.703], [-0.401, 2.524, 22.677], [4.192, 3.504, 17.212], [4.851, 6.028, 22.677], [4.521, 4.279, 24.491], [1.148, 7.905, 20.885], [3.374, 6.026, 24.061], [7.381, 2.525, 22.491], [2.341, 3.921, 16.904], [0.716, 0.776, 22.959], [0.948, 4.201, 20.834], [9.374, 7.093, 17.818], [3.279, 7.551, 19.47], [7.295, 5.97, 20.254], [-0.398, 9.526, 22.679], [7.376, 6.028, 22.49], [1.157, 0.802, 20.71], [6.201, 4.248, 20.758], [6.647, 2.622, 18.648], [0.711, 7.775, 22.955], [5.055, 3.977, 18.909], [2.262, 2.586, 20.386], [1.451, 3.098, 18.622], [2.085, 0.781, 24.434], [7.994, 1.827, 17.296], [-0.722, 7.771, 24.489], [2.063, 6.151, 20.226], [4.521, 7.777, 24.492], [2.913, 8.623, 16.865], [8.577, 0.688, 20.807], [7.339, 0.777, 24.452], [4.36, 7.249, 17.72], [3.376, 2.526, 24.064], [4.131, 10.012, 19.326], [2.124, 6.023, 22.472], [1.268, 10.196, 15.97], [0.712, 4.274, 22.957], [2.13, 9.537, 22.474], [3.398, 4.465, 20.036], [4.856, 9.529, 22.682], [7.79, 2.478, 20.416], [6.445, 7.79, 20.842], [2.081, 4.278, 24.43], [8.633, 2.522, 24.074], [-0.404, 6.024, 22.674], [8.751, 7.895, 19.608], [7.336, 7.777, 24.447], [5.966, 4.277, 22.973], [9.778, 4.273, 24.491], [5.99, 0.726, 20.688], [2.128, 2.524, 22.473], [5.669, 5.927, 18.695], [2.082, 7.778, 24.424], [7.059, 0.239, 16.307], [7.76, 9.438, 20.413], [9.155, 2.417, 18.832], [8.63, 6.023, 24.073], [8.449, 5.499, 18.62], [7.335, 4.276, 24.447], [7.385, 9.534, 22.491], [-0.37, 4.201, 19.166], [-0.718, 0.774, 24.494], [0.497, 6.087, 18.956], [5.97, 0.778, 22.976], [1.305, 9.768, 18.486], [4.855, 2.527, 22.683], [5.966, 7.778, 22.974], [5.169, 9.432, 14.821], [9.319, 4.503, 15.924], [2.054, 6.758, 15.279], [7.47, 10.264, 18.555], [0.275, 1.184, 14.169], [1.523, 9.15, 17.131], [7.082, 9.504, 17.218], [0.54, 1.073, 15.651], [8.223, 8.534, 16.904], [1.096, 3.226, 13.717], [2.843, 5.868, 17.318], [-0.038, 4.3, 16.972], [2.184, 4.555, 14.957], [0.557, 7.984, 16.854], [4.541, 0.718, 20.139], [5.822, 8.707, 17.503], [1.366, 9.846, 12.199], [4.172, 2.052, 19.448], [4.621, 7.019, 15.549], [3.543, 0.732, 21.293], [9.819, 1.135, 16.531], [1.593, 2.176, 15.884], [9.848, 4.081, 14.558], [8.897, 5.954, 16.068], [0.208, 6.836, 14.18], [4.587, 8.148, 14.438], [3.105, 8.099, 13.985]]}, "notes_on_the_results": {"note": "This is one small cell. Its step scatters from cell to cell by 0.6 to 1.2 V, depending on the layer, so only the mean of many is a prediction. A state's shares are as the DFT code divides it among the atoms, and another division would give other shares. In 26 of the 114 cells in the mean, cutting 3 bonds or fewer would part the two films. The other 88 have a mean shift of −0.44 ± 0.13 V."}, "run_times": ["melt and quench of 2 cells with the learned potential PET-MAD, 64 runs (170 atoms): 2,610 to 5,539 s each on 4 vCPUs (AMD EPYC, Intel Xeon).", "r²SCAN relaxation, 128 runs (170 atoms): 126 to 662 s each on 16 vCPUs (AMD EPYC, Intel Xeon).", "HSE06 single point, 3 runs (170 atoms): 481 to 887 s each on 16 vCPUs (AMD EPYC, Intel Xeon)."]}